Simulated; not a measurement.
{"formula": "TlSrPuCl6", "space_group": "P-31c", "property": "magnetic ground state among collinear orders", "method": {"name": "r²SCAN+rVV10", "program": "dft", "known_error": "On compounds of Ce, Yb and the actinides in our tests, it told rightly whether a magnet has a net moment or is an antiferromagnet in 29 of 41, and gave moments to 30 of 43 that have no magnetic order."}, "notes": ["The moments are spins alone, and a site's is that within a sphere whose radius is about 0.4 of its atom's shortest bond.", "The values with spin–orbit coupling rest on a further run, with no atom moved and the spins started along c. All the others leave it out. A small change in an actinide's spin doesn't show that the coupling matters little.", "A partly filled 5f shell has several states in r²SCAN, and a calculation can end in one that is up to 0.1 eV per atom above the lowest, with another gap and another ranking of the magnetic orders.", "The moments on plutonium are the spins alone, without the orbital moment, which opposes the spin and is usually as large or larger. The real moments on plutonium, and their order, may be quite different, or they may vanish. With five 5f electrons plutonium's real moment is about 1 μB at most, and with six it is zero, so a larger spin here doesn't mean a larger real moment.", "r²SCAN puts the filled 5f levels of plutonium too high and the empty ones too low, so the real gap may be much wider than r²SCAN's, as it was by 1.5 to 2 eV in our tests of three dioxides.", "With spin–orbit coupling a gap in r²SCAN+rVV10 is usually too narrow, so it needn't be nearer the real one than the gap without."], "caution": "Some of these results are doubtful; see the notes after them.", "values": {"magnetic_order": "ferromagnetic", "kind_of_order_is_decided_in_this_method": false, "net_moment_μB_per_formula_unit": 5.0, "magnetisation_T": 0.19, "site_moments_μB": {"Pu": 4.71}, "with_spin_orbit": {"sizes_of_spin_moments_μB": {"Pu": 4.55}, "net_spin_moment_μB_per_formula_unit": 4.86}, "without_it_on_the_same_k_points": {"sizes_of_spin_moments_μB": {"Pu": 4.71}, "net_spin_moment_μB_per_formula_unit": 5.0}, "list_of_orders_from_another_structure_or_filling": [{"order": "spins opposed in all of the Pu–Pu pairs at 7.43 Å and none at 7.57 Å", "energy_meV_per_magnetic_atom": -0.1}, {"order": "spins opposed in none of the Pu–Pu pairs at 7.43 Å and all at 7.57 Å", "energy_meV_per_magnetic_atom": 0.0}, {"order": "spins opposed in all of the Pu–Pu pairs at 7.43 Å and all at 7.57 Å", "energy_meV_per_magnetic_atom": 0.0}, {"order": "parallel spins", "energy_meV_per_magnetic_atom": 0}]}, "structure": {"cell": {"a": 7.441, "c": 12.489}, "sites": [["Tl", "2b", 0, 0, 0], ["Sr", "2c", "1/3", "2/3", 0.25], ["Pu", "2d", "2/3", "1/3", 0.25], ["Cl", "12i", 0.016, 0.3742, 0.6295]], "relaxed_in": "r²SCAN+rVV10", "starting_structure": "a calculated one from the Alexandria database"}, "ground_state": {"method": "r²SCAN+rVV10", "program": "dft", "energy_above_hull_meV_per_atom": 88}, "notes_on_the_results": {"notes": ["By their coarse meshes of k-points, the list's energies can be several meV off.", "The runs in the list of orders had another structure, spin state or filling of the orbitals than the ground state, so their energies don't measure the coupling of its spins.", "The magnetic order is undecided, since the lowest states are too close to rank with confidence. One of them has opposed spins and no net moment, and the values are for another. The spins lie 7.4 Å or more apart and hardly couple, so they would be paramagnetic at all but the lowest temperatures.", "This is the lowest state found from 14 collinear starts. The list's distances and energies, per Pu, are from rougher runs with fewer k-points, on one structure close to the final one. With the two compared states relaxed and with the full k-points, the best other state (spins opposed in half of the pairs at 7.43 Å and half at 7.57 Å) lies 0.1 meV per Pu higher. The list leaves out further states, from +0.2 up.", "Parallel spins gain 284 meV per Pu on leaving the crystal's symmetry, under which the electrons share a degenerate level's orbitals equally. That comes from filling some of those orbitals rather than others, together with the distortion, and mostly from the filling if the atoms hardly move.", "Spin–orbit coupling, which the search of orders leaves out, splits an f shell's levels by itself, so the real crystal may gain nothing by distorting.", "A distortion to a lower symmetry strains the crystal by up to 0.4% and shifts atoms by up to 0.02 Å, which is averaged out in the structure that is given."]}}